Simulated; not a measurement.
{"formula": "C13H8CuF3N2Se", "space_group": "C2/m", "property": "Bader charges", "method": {"name": "r²SCAN+rVV10, with Bader's analysis of the density", "program": "our DFT code", "known_error": "In our tests on over 100 crystals, our DFT code's and VASP's mean charges of an element differed by 0.01 e in the median, and by about 0.3 e at most, in perchlorates, where our DFT code's match a calculation with all the electrons."}, "notes": ["Sites are numbered by element in the order of the structure's list, and are given only where an element's atoms differ by 0.05 e or more.", "A Bader charge is not an oxidation state: in a salt it's usually smaller, and in an alloy it also counts how the atoms share the space.", "Our own script averages the atoms' charges, and gives any maximum of the density on a bond between two like atoms of a non-metal or metalloid to those atoms.", "The remaining notes are on the crystal's structure and ground state.", "r²SCAN+rVV10 puts Cu's and Ag's filled d levels too high, so such a compound's gap is typically 0.6 to 1.1 eV too narrow, and can close."], "structure": {"cell": {"a": 9.819, "b": 17.876, "c": 7.83, "beta": 114.78}, "sites": [["N", "8j", 0.0547, 0.1554, 0.8694], ["H", "8j", 0.056, 0.4117, 0.8846], ["H", "8j", 0.1342, 0.0996, 0.7005], ["H", "8j", 0.1577, 0.3399, 0.6886], ["H", "8j", 0.2066, 0.2138, 0.5815], ["Cu", "4g", 0, 0.0708, 0], ["C", "4i", 0.2407, 0, 0.4316], ["C", "8j", 0.0304, 0.3598, 0.9363], ["C", "8j", 0.0304, 0.2228, 0.9314], ["C", "8j", 0.0631, 0.2913, 0.867], ["C", "8j", 0.1163, 0.1542, 0.7473], ["C", "8j", 0.1289, 0.2882, 0.7383], ["C", "8j", 0.1562, 0.2192, 0.6802], ["Se", "4i", 0.2229, 0, 0.1742], ["F", "4i", 0.1079, 0, 0.4445], ["F", "8j", 0.1833, 0.4395, 0.4691]], "relaxed_in": "r²SCAN+rVV10", "starting_structure": "a measured one from the Crystallography Open Database"}, "values": {"mean_charges_e": {"N": -1.31, "H": 0.08, "Cu": 0.56, "C": 0.28, "Se": -0.22, "F": -0.68}, "charges_of_unlike_sites_e": {"C1": 1.68, "C2": -0.03, "C3": 0.5, "C4": 0.0, "C5": 0.57, "C6": -0.03, "C7": -0.02}, "mean_basin_volumes_Å3": {"N": 13.6, "H": 6.8, "Cu": 14.5, "C": 9.6, "Se": 31.4, "F": 16.2}}, "ground_state": {"method": "r²SCAN+rVV10", "program": "our DFT code", "energy_above_hull_meV_per_atom": 297, "magnetic_order": "none"}, "notes_on_the_results": {"notes": ["The basins leave out 4% of the cell, where the density is under 0.001 electrons per bohr³.", "The remaining notes are on the crystal's structure and ground state.", "Its volume ends 5% smaller than in the measured structure from which it began. The calculation leaves out thermal and zero-point expansion."]}, "run_times": {"this_property": ["Our DFT code, r²SCAN+rVV10 single point with Bader charges (56 atoms, 60 k-points): 64 s on 16 vCPUs (Intel Xeon)."]}}